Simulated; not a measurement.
{"formula": "CoSb3", "space_group": "Im-3", "property": "relaxed structure and ground state", "method": {"name": "RPBE", "program": "dft", "in_general": "The crystal is relaxed with density functional theory in a plane-wave PAW code, using RPBE, a GGA functional, with spin. DFT starts from a learned potential's guess (PET-MAD or PET-OMat) where that lies near the starting structure, and from the starting structure too where the guess goes far. A few collinear magnetic orders are tried wherever a moment survives, and the relaxation keeps the starting symmetry unless such an order lowers it. All this is at 0 K, for perfectly ordered crystals, without zero-point energy, spin–orbit coupling, a Hubbard U or long-range dispersion forces."}, "structure": {"cell": {"a": 9.187}, "sites": [["Co", "8c", 0.25, 0.25, 0.25], ["Sb", "24g", 0, 0.159, 0.334]], "relaxed_in": "RPBE", "starting_structure": "a measured one from the Crystallography Open Database", "before_relaxation": {"space_group": "Im-3", "cell": {"a": 9.035}, "sites": [["Co", "8c", 0.25, 0.25, 0.25], ["Sb", "24g", 0, 0.1602, 0.3351]]}}, "values": {"volume_Å3_per_atom": 24.23, "density_g_per_cm3": 7.27, "formation_energy_eV_per_atom": -0.152, "band_gap_eV": 0.11, "least_direct_gap_eV": 0.11, "magnetic_order": "none"}, "measured": ["Measured at an unlisted temperature: a = 9.035 Å (Acta Chemica Scandinavica A 28, 99, 1974; COD 9015513). The relaxed volume is 5.1% larger. In the measured cell, the relaxed fractional coordinates put every atom within 0.02 Å of its measured place."], "notes_on_the_results": {"notes": ["Relaxed CoSb₃: space group Im-3, 16 atoms in the primitive cell, 24.23 Å³ per atom, 7.27 g/cm³", "Neighbours: Co has 6 Sb at 2.56 Å [octahedron, angles 86 to 94°]. Sb has 2 Co at 2.56 Å (127° apart) and 2 Sb at 2.92 and 3.05 Å.", "Formation energy: −0.152 eV per atom, from ferromagnetic hcp Co (space group P6_3/mmc) and rhombohedral Sb (space group R-3m).", "Magnetism: no moments survive from a start with parallel spins.", "Band gap (RPBE): 0.11 eV, direct, at Γ."]}, "run_times": {"this_calculation": ["RPBE single point, 5 runs (16 atoms): from 9 s (32 k-points, light settings) to 25 s (32 k-points, spin-polarised, light settings) on 4 vCPUs, summing to 88 s.", "RPBE relaxation (16 atoms, 4×4×4 k-mesh, 6 steps): 46 s on 4 vCPUs (Intel Xeon).", "RPBE single point with band energies, 3 runs (16 atoms, 4×4×4 k-mesh): from 11 s (bands at 2 k-points) to 52 s (bands at 38 k-points) on 4 vCPUs (AMD EPYC), summing to 75 s.", "Together these used 14 vCPU-minutes."]}}